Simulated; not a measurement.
{"formula": "RbDyS2", "space_group": "R-3m", "property": "point defect", "of": {"defect": "Rb on Dy's site"}, "method": {"name": "HSE06 supercell at one k-point, with the atoms held where r²SCAN+rVV10 left them after a search in PBEsol, and corrected for its size", "program": "VASP 6.6.1, with our DFT code for the band gap and the permittivities, and pydefect 0.10.1 for the correction", "known_error": "This sort of defect wasn't checked systematically, but donors' levels deeper than 0.1 eV were 0.3 eV from measured ones on average, and anion vacancies' 0.5 eV; it binds localised holes less deeply than our study in r²SCAN, by up to 2 eV in the widest gaps."}, "notes": ["Charges from +2 to −2 were calculated, in a supercell of 48 atoms whose images lie 11.3 Å apart. There, at one mean-value k-point, away from Γ, VASP relaxed 14 defect structures with PBEsol, and then, with r²SCAN+rVV10, the best at each charge that the defect held. A relaxation stops, often at its first step in the second functional, once it is predicted to gain under 4 meV more in the first or 8 meV in the second, and that gain is counted. One that runs out of steps may have up to 50 meV left. The size correction (after Kumagai and Oba) uses a static permittivity of 7.3 to 13.0 by axis.", "Only the nearest neighbours are listed, so longer bonds may be left out.", "The remaining notes are on the crystal's structure and ground state.", "Dy is calculated as trivalent, with its 4f electrons held in the core, so their moment and levels are left out. Its PAW file is pslibrary's, regenerated with an added f projector that was set by agreement with VASP.", "The gap in r²SCAN+rVV10 is usually too narrow, but the 4f levels that are left out, above all Pr's and Tb's, can really lie inside a wide gap, and make the real one narrower still."], "caution": "Some of these results are doubtful; see the notes after them.", "structure": {"cell": {"a": 4.036, "c": 22.828}, "sites": [["Rb", "3a", 0, 0, 0], ["Dy", "3b", 0, 0, 0.5], ["S", "6c", 0, 0, 0.2312]], "relaxed_in": "r²SCAN+rVV10", "starting_structure": "a measured one from the Crystallography Open Database"}, "values": {"host_band_gap_eV": 3.19, "stable_charges": null, "transition_levels": [{"charges": "0/-1", "above_valence_band_eV": null, "below_conduction_band_eV": null}, {"charges": "-1/-2", "above_valence_band_eV": null, "below_conduction_band_eV": null}]}, "ground_state": {"method": "r²SCAN+rVV10", "program": "our DFT code", "energy_above_hull_meV_per_atom": 0, "magnetic_order_without_4f_moments": "none"}, "notes_on_the_results": {"notes": ["VASP then ran HSE06 on three of the defect's structures and on the perfect cell, with the atoms held. Those are the states that were stable in r²SCAN or might become so, and the hybrid hasn't tested any other charge. The valence-band top is the perfect cell's highest level, moved by r²SCAN's step from its k-point to the true top, and the gap of 3.2 eV is HSE06's by our DFT code. The 4f electrons of Dy are held in the core, so any band edge, level or trapping that they would bring is left out.", "As the Fermi level rises through the gap, the defect's charge seems to go from 0 to −1, then −2. (0/−1) isn't settled: at a charge of 0, a further hole may well be held like the one before it, but this method can't show by how much. (−1/−2) isn't settled: at a charge of −1, the study in r²SCAN, with self-interaction taken out, traps its hole, and the hybrid binds it less than that study does, and by under 0.6 eV if at all, on a structure from that study. It isn't known whether the defect can turn positive.", "Counting from the valence-band top, the study from r²SCAN+rVV10's energies, in the same gap, has (0/−1) not settled; (−1/−2) at 1.02 eV. That study's energy at a charge of −1 isn't plain r²SCAN's, whose self-interaction tends to spread a carrier. The trapped hole's energy is taken from its orbital, as calculated in the same structure without that carrier.", "At a charge of −2, it has 6 S at 3.08 Å, where Dy had 6 S at 2.76 Å.", "With self-interaction taken out, the study in r²SCAN traps a hole 1.02 eV from the valence-band top, at a charge of −1. Methods can differ by half an eV or more on such a carrier, even on one structure.", "These further numbers aren't settled. A state at a charge of −1 isn't counted, since a carrier is bound less than in r²SCAN with its self-interaction taken out. If it is counted, then by HSE06's own states, at −1 and −2, (−1/−2) lies 0.58 eV above the valence-band top. At a charge of −1 another structure lies 0.02 eV lower, but there a carrier has a wide orbital, which in so small a cell gains too much by exchange with itself.", "HSE06 often makes so wide a gap too narrow, by a few tenths of an eV or, in the widest, by over 2 eV, so levels may lie further from one edge or both than is given, and one just inside the true gap may be missed."]}, "run_times": {"this_property": ["Our DFT code, r²SCAN single point, 2 runs (4 atoms): 5 s (100 k-points) and 6 s (432 k-points) on 4 vCPUs (AMD EPYC).", "Our DFT code, r²SCAN single point with band energies, 3 runs (4 atoms): from 5 s (100 k-points, bands at 8 k-points) to 6 s (196 k-points, bands at 4 k-points) on 4 vCPUs (AMD EPYC), summing to 17 s.", "Our DFT code, HSE06 single point (4 atoms, 100 k-points): 11 s on 16 vCPUs (AMD EPYC).", "Our DFT code, r²SCAN DFPT Γ-point phonons, permittivity and Born charges with their ground state (4 atoms, 100 k-points, 240-point k-mesh for the field's response in a reduced basis, 1,400-point k-mesh for the sum of the electric susceptibility): 2.7 min on 4 vCPUs (AMD EPYC).", "pydefect, finite-size charge corrections, 20 runs: 2 to 4 s each on 4 vCPUs (AMD EPYC), summing to 47 s.", "Its runs, timed or not, include those on the perfect crystal, and the semilocal search for the defect's structures."]}}